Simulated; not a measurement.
{"formula": "La3Si6N11", "space_group": "P4bm", "property": "orbital make-up of the electronic states", "method": {"name": "r²SCAN, with Löwdin's projections of the states", "program": "our DFT code", "known_error": "In our tests on 61 crystals, our DFT code and VASP agreed within 0.05 eV on a centre and 1 point on a share nine times in ten, but another choice of orbitals often changes a share by 10 to 60% of itself, and typically moves a centre by 0.1 eV, or by 0.3 for an early metal's d and 0.7 for a metal's p."}, "notes": ["Our DFT code projects the states on free atoms' orbitals, made orthogonal by Löwdin's method, and our own script averages over energy, so counts and shares are approximate.", "A shell's centre is the mean energy of the middle 80% of its filled states, over all its element's atoms, and its marks are the means around their 10% and 90% points. Its count includes its share of the bonds, so a formally empty shell has one too.", "What a shell has below the lowest energy that is counted, as in the 2s bands of N, O and F, is left out, so its count can be short.", "Energies are from the valence-band top, and states are counted down to −12 eV. A shell may have gaps between its marks, so its centre is a mean and needn't be a level. Weight in a distant band can pull a mark far out, and the centre too.", "The shares of the highest filled and the lowest empty state are means over any states that are degenerate with them. Those within 0.3 eV can differ, since a flatter band nearby can outweigh that state.", "The rest of the states lies in shells that aren't named, such as most elements' outer s, or in no orbital, as between the atoms. Most metals' empty p shells aren't projected on, so their neighbours' counts and shares take in part of that weight.", "The d shell of La is wide enough to take in part of the neighbours' states, so its weight in the filled states can be too high.", "The f shell of La is empty in the free atom, so its count is mixed in from other states, and its weight in the filled states depends much on the projection.", "r²SCAN puts the empty f levels of La too low, so their share of the lowest empty states can be too high.", "The remaining notes are on the crystal's structure and ground state.", "The gap in r²SCAN is typically 20 to 30% too narrow, by our tests."], "structure": {"cell": {"a": 10.197, "c": 4.85}, "sites": [["La", "2a", 0, 0, 0], ["La", "4c", 0.181, 0.681, 0.0132], ["Si", "4c", 0.3833, 0.8833, 0.0442], ["Si", "8d", 0.0783, 0.2094, 0.5344], ["N", "2b", 0.5, 0, 0.0696], ["N", "4c", 0.3463, 0.8463, 0.6981], ["N", "8d", 0.0744, 0.233, 0.1817], ["N", "8d", 0.0799, 0.822, 0.6406]], "relaxed_in": "r²SCAN", "starting_structure": "a measured one from the Crystallography Open Database"}, "values": {"filled_shells": {"La 5d": {"electrons_per_atom": 1.3, "centre_eV": -2.59, "lower_mark_eV": -5.5, "upper_mark_eV": -1.0}, "La 4f": {"electrons_per_atom": 0.2, "centre_eV": -1.83, "lower_mark_eV": -4.8, "upper_mark_eV": -0.5}, "Si 3p": {"electrons_per_atom": 1.1, "centre_eV": -4.85, "lower_mark_eV": -7.2, "upper_mark_eV": -2.5}, "N 2p": {"electrons_per_atom": 4.4, "centre_eV": -3.01, "lower_mark_eV": -6.8, "upper_mark_eV": -0.9}}, "shares_within_0.3_eV_of_the_valence_band_top_percent": {"N 2p": 88, "La 5d": 4, "La 4f": 4, "Si 3p": 1, "the rest": 3}, "shares_within_0.3_eV_of_the_conduction_band_bottom_percent": {"La 4f": 51, "La 5d": 31, "Si 3p": 6, "N 2p": 4, "the rest": 7}, "shares_of_the_highest_filled_state_percent": {"N 2p": 90, "La 4f": 5, "Si 3p": 1, "La 5d": 1, "the rest": 3}, "shares_of_the_lowest_empty_state_percent": {"La 5d": 44, "La 4f": 38, "Si 3p": 5, "N 2p": 3, "the rest": 10}}, "ground_state": {"method": "r²SCAN", "program": "our DFT code", "energy_above_hull_meV_per_atom": 0, "magnetic_order": "none"}, "run_times": {"this_property": ["Our DFT code, r²SCAN single point with density of states (40 atoms, 45 k-points, 432-point k-mesh for the density of states): 2.2 min on 16 vCPUs (AMD EPYC)."]}}